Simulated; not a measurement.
{"formula": "Rb2KZn2F7", "space_group": "I4/mmm", "property": "orbital make-up of the electronic states", "method": {"name": "r²SCAN, with Löwdin's projections of the states", "program": "our DFT code", "known_error": "In our tests on 61 crystals, our DFT code and VASP agreed within 0.05 eV on a centre and 1 point on a share nine times in ten, but another choice of orbitals often changes a share by 10 to 60% of itself, and typically moves a centre by 0.1 eV, or by 0.3 for an early metal's d and 0.7 for a metal's p."}, "notes": ["Our DFT code projects the states on free atoms' orbitals, made orthogonal by Löwdin's method, and our own script averages over energy, so counts and shares are approximate.", "A shell's centre is the mean energy of the middle 80% of its filled states, over all its element's atoms, and its marks are the means around their 10% and 90% points. Its count includes its share of the bonds, so a formally empty shell has one too.", "What a shell has below the lowest energy that is counted, as in the 2s bands of N, O and F, is left out, so its count can be short.", "In our tests against measurement (in arXiv:1505.05245 and arXiv:2007.11150), r²SCAN put the d states of Zn and Cd 1.6 to 3.2 eV too high.", "The shares of the highest filled and the lowest empty state are means over any states that are degenerate with them. Those within 0.3 eV can differ, since a flatter band nearby can outweigh that state.", "These states are calculated without spin–orbit coupling, which would split Rb 4p.", "The remaining notes are on the crystal's structure and ground state.", "The gap of a halide in r²SCAN is typically 25 to 35% too narrow, by our tests."], "caution": "Some of these results are doubtful; see the notes after them.", "structure": {"cell": {"a": 4.093, "c": 21.748}, "sites": [["Rb", "4e", 0, 0, 0.184], ["K", "2a", 0, 0, 0], ["Zn", "4e", 0, 0, 0.4072], ["F", "2b", 0, 0, 0.5], ["F", "4e", 0, 0, 0.3146], ["F", "8g", 0, 0.5, 0.091]], "relaxed_in": "r²SCAN", "starting_structure": "a calculated one, made by putting other elements into a structure from the Materials Project or the Crystallography Open Database and relaxing it with the learned potential PET-OMat"}, "values": {"filled_shells": {"Rb 4p": {"electrons_per_atom": 6.0, "centre_eV": -8.22, "lower_mark_eV": -8.4, "upper_mark_eV": -7.9}, "K 3p": {"electrons_per_atom": 6.0, "centre_eV": -10.58, "lower_mark_eV": -10.6, "upper_mark_eV": -10.5}, "Zn 3d": {"electrons_per_atom": 10.0, "centre_eV": -3.2, "lower_mark_eV": -4.7, "upper_mark_eV": -1.2}, "F 2p": {"electrons_per_atom": 5.8, "centre_eV": -2.38, "lower_mark_eV": -4.6, "upper_mark_eV": -1.3}}, "shares_within_0.3_eV_of_the_valence_band_top_percent": {"F 2p": 59, "Zn 3d": 40, "the rest": 1}, "shares_within_0.3_eV_of_the_conduction_band_bottom_percent": {"F 2p": 3, "the rest": 97}, "shares_of_the_highest_filled_state_percent": {"F 2p": 59, "Zn 3d": 40}, "shares_of_the_lowest_empty_state_percent": {"F 2p": 2, "the rest": 98}}, "ground_state": {"method": "r²SCAN", "program": "our DFT code", "energy_above_hull_meV_per_atom": 0, "magnetic_order": "none"}, "notes_on_the_results": {"notes": ["Energies are from the valence-band top, and states are counted down to −12 eV, or −17 for Rb 4p, K 3p and Zn 3d. A shell may have gaps between its marks, so its centre is a mean and needn't be a level. Weight in a distant band can pull a mark far out, and the centre too.", "The highest energy at which Rb 4p holds most of the states is −8.01 eV, and the next band begins 2.20 eV above that. The highest energy at which K 3p holds most of the states is −10.46 eV, and the next band begins 1.85 eV above that.", "The rest of the states lies in shells that aren't named, such as most elements' outer s, or in no orbital, as between the atoms. At the conduction-band bottom it is so large that the named shells are a poor description. Most metals' empty p shells aren't projected on, so their neighbours' counts and shares take in part of that weight."]}, "run_times": {"this_property": ["Our DFT code, r²SCAN single point with density of states (12 atoms, 6×6×6 k-mesh, 14×14×14 k-mesh for the density of states): 29 s on 16 vCPUs (Intel Xeon)."]}}